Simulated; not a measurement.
{"formula": "Cr2GeC", "space_group": "P6_3/mmc", "property": "the elastic constants, and the bulk, shear and Young's moduli", "method": {"name": "small strains, starting from the crystal as relaxed in revPBE", "program": "our DFT code", "run_in": "revPBE", "as_run": ["Our DFT code strained the relaxed crystal, in revPBE."], "in_general": "The cell is strained slightly along each independent direction, its atoms are relaxed, and the elastic constants are read from the stresses, in the ground state's own method and magnetic order. The moduli are Hill's means for a dense polycrystal at 0 K. They say how a perfect crystal gives at first, and nothing of when it yields or breaks. Our DFT code, VASP or ABINIT gives the forces and stresses, and our own scripts fit the constants to them. Outside our DFT code they also relax the atoms, and they correct VASP's stress for its cutoff."}, "notes": ["Our DFT code strained the relaxed crystal, in revPBE."], "structure": {"cell": {"a": 2.964, "c": 12.076}, "sites": [["Cr", "4f", "1/3", "2/3", 0.5857], ["Ge", "2c", "1/3", "2/3", 0.25], ["C", "2a", 0, 0, 0]], "relaxed_in": "revPBE", "starting_structure": "a calculated one from the Materials Project"}, "values": {"bulk_modulus_in_GPa": 170, "shear_modulus_in_GPa": 85, "Young's_modulus_in_GPa": 219}, "notes_on_the_results": {"notes": ["Elastic constants in GPa (atoms relaxed under strains of about 2%, x along a and y in the plane of a and b, averaged over magnetic domains): C₁₁ = 270, C₁₂ = 122, C₁₃ = 109, C₃₃ = 309, C₄₄ = 93.0.", "A polycrystal, by Hill's mean: bulk modulus 170 GPa, shear modulus 85.3 GPa, Young's modulus 219 GPa, Poisson's ratio 0.28."]}, "run_times": {"this_calculation": ["Our DFT code, revPBE relaxation in a fixed cell for the elastic constants, 7 runs (16 atoms, 1,260 k-points, spin-polarised): from 1.9 min to 3.2 min (both of those: 3 steps) on 16 vCPUs, summing to 18 min."]}}